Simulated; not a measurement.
{"formula": "Hf3SiO8", "space_group": "I-42m", "property": "surface energy and band edges", "of": {"face": "(0 0 1)", "terminations": ["2 O, with HfSi at 0.87 Å beneath it as cut", "2 O, with 2 Hf at 0.92 Å beneath it as cut"]}, "method": {"name": "r²SCAN on a slab, with HSE06 for the band edges that are marked so", "program": "dft", "known_error": "In our tests on ten faces, ionisation energies were on average 0.4 eV off in HSE06 and 0.8 in r²SCAN, and up to 1.1 and 1.7 too low (MgO), and seven faces' affinities 0.3 and 0.4 eV off on average, and up to 0.9 and 1.2; the surface energy is untested."}, "notes": ["The band edges are the crystal's own, and leave out the face's states in the gap, which either side may hold.", "The cut breaks 24.6 Hf–O (2.14 to 2.48 Å) bonds per nm², for the two new faces together.", "The slab's two sides differ, so its energy and stress are their means, and any pair of numbers is in the order of the terminations.", "The slab is bare and stoichiometric. A learned potential (PET-OMat) chose its cut and starting positions, from which r²SCAN relaxed it, with its middle held. A reconstruction may have been missed.", "The values leave out spin–orbit coupling.", "The remaining notes are on the crystal's structure and ground state.", "The gap in r²SCAN is typically 20 to 30% too narrow, by our tests."], "values": {"mean_surface_energy_J_per_m2": 1.43, "ionisation_energy_eV": [8.03, 8.1], "electron_affinity_eV": [2.88, 2.95], "ionisation_energy_hse06_eV": [8.78, 8.87], "electron_affinity_hse06_eV": [2.46, 2.55], "filled_surface_states_above_valence_top_eV": 0.32, "empty_surface_states_below_conduction_bottom_eV": 0.25, "mean_tensile_surface_stress_averaged_over_directions_N_per_m": 3.7, "outer_atoms_move_out_from_slab_middle_A": [{"O": -0.07}, {"O": 0.02}]}, "structure": {"cell": {"a": 4.934, "c": 10.405}, "sites": [["Hf", "2a", 0, 0, 0], ["Hf", "4d", 0, 0.5, 0.25], ["Si", "2b", 0, 0, 0.5], ["O", "8i", 0.19, 0.19, 0.1614], ["O", "8i", 0.2026, 0.2026, 0.4162]], "relaxed_in": "r²SCAN", "starting_structure": "an ordered model of a disordered alloy, made by putting other elements into a structure from the Materials Project or the Crystallography Open Database and relaxing it with the learned potential PET-OMat", "slab": {"atoms": 36, "thickness_A": 15.6, "surface_cell": {"a": 4.93, "b": 4.93, "gamma": 90.0}}}, "ground_state": {"method": "r²SCAN", "program": "dft", "energy_above_hull_meV_per_atom": 58, "magnetic_order": "none"}, "run_times": {"this_property": ["The learned potential PET-OMat, first guess at the structure, which DFT may not use (12 atoms): 13 s on 4 vCPUs (Intel Xeon).", "The learned potential PET-OMat, screening and relaxations of candidate slabs, 3 runs (at most 128 atoms): from 2.4 min (1 face) to 14 min (12 faces) on 16 vCPUs, summing to 19 min.", "r²SCAN single point, 9 runs: from 9 s (24 atoms, 9 k-points, cell with vacuum) to 36 s (36 atoms, 25 k-points, cell with vacuum) on 4 vCPUs, summing to 3.1 min.", "r²SCAN single point, 6 runs (cell with vacuum): from 24 s (48 atoms, 12 k-points) to 55 s (72 atoms, 12 k-points) on 16 vCPUs (AMD EPYC), summing to 3.9 min.", "r²SCAN relaxation in a fixed cell (24 atoms, 16 k-points, cell with vacuum, 4 steps): 23 s on 4 vCPUs (Intel Xeon 6975P-C).", "r²SCAN relaxation in a fixed cell, 5 runs (cell with vacuum): from 16 s (36 atoms, 16 k-points, 6 steps) to 69 s (60 atoms, 12 k-points, 8 steps) on 16 vCPUs (AMD EPYC), summing to 3.1 min.", "r²SCAN single point with band energies, 3 runs (cell with vacuum): from 23 s (36 atoms, 25 k-points, bands at 24 k-points) to 91 s (60 atoms, 20 k-points, bands at 29 k-points) on 16 vCPUs (AMD EPYC), summing to 2.9 min.", "r²SCAN single point with band energies (12 atoms, 75 k-points, bands at 1 k-point): 7 s on 4 vCPUs (AMD EPYC).", "HSE06 single point with band energies (12 atoms, 75 k-points, bands at 5 k-points): 22 s on 16 vCPUs (AMD EPYC).", "HSE06 single point, 3 runs (cell with vacuum): from 88 s (24 atoms, 9 k-points) to 7.4 min (48 atoms, 4 k-points) on 16 vCPUs (AMD EPYC), summing to 13 min.", "Together these used 11 vCPU-hours.", "These runs were for 3 cuts of its faces together."]}}